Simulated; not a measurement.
{"formula": "Sr2RuPdN", "space_group": "P4/mmm", "property": "relaxed structure and formation energy", "method": {"name": "r²SCAN", "program": "dft", "known_error": "On compounds other than oxides and halides in our tests, it missed measured formation enthalpies by 0.06 eV per atom and volumes by 1.6% on average. Its competing phases and elements may have used any of our builds. Put on one zero, their energies agreed within 0.13 meV per atom in nine of ten, but about one magnetic run in fifty ended in another state."}, "notes": ["A learned potential took the relaxation's first steps, and DFT finished it. No distortion of lower symmetry was looked for, except any that an order of spins or orbitals brings, so the crystal may be unstable against one.", "The hull is built from a list of measured and predicted phases of these elements, in the same method. Most of those were relaxed by a learned potential and then loosely by DFT, which in a few left the potential's cell as it was.", "In our tests the cohesive energies of 22 transition metals missed by 0.4 eV per atom on average, and a compound carries its elements' errors in proportion.", "The states at the Fermi level are averaged over about 0.1 eV.", "Our list of phases has no other structure of this formula, so none was compared."], "caution": "Some of these results are doubtful; see the notes after them.", "structure": {"cell": {"a": 5.339, "c": 3.762}, "sites": [["Sr", "2e", 0, 0.5, 0.5], ["Ru", "1a", 0, 0, 0], ["Pd", "1c", 0.5, 0.5, 0], ["N", "1b", 0, 0, 0.5]], "relaxed_in": "r²SCAN", "before_relaxation": {"source": "a calculated one from the Alexandria database", "space_group": "P4/mmm", "cell": {"a": 5.366, "c": 3.8}, "sites": [["Sr", "2e", 0, 0.5, 0.5], ["Ru", "1a", 0, 0, 0], ["Pd", "1c", 0.5, 0.5, 0], ["N", "1b", 0, 0, 0.5]]}}, "values": {"formation_energy_eV_per_atom": -0.458, "energy_above_hull_meV_per_atom": 118, "cohesive_energy_eV_per_atom": 4.21, "band_gap_eV": 0.0, "states_at_fermi_level_per_eV_per_atom": 0.58, "unenhanced_sommerfeld_coefficient_mJ_per_K2_per_mol_of_atoms": 1.36, "density_g_per_cm3": 6.14, "volume_Å3_per_atom": 21.44, "magnetic_order": "none", "dimensions_of_bonding": 3, "is_polar": false, "nearest_neighbours_Å": {"Ru–N": 1.88, "Sr–N": 2.67, "Sr–Pd": 3.27}, "neighbours": {"Sr": "2 N at 2.67 Å (180° apart), 4 Ru at 3.27 Å and 4 Pd at 3.27 Å", "Ru": "2 N at 1.88 Å (180° apart) and 8 Sr at 3.27 Å", "Pd": "8 Sr at 3.27 Å [cube]", "N": "2 Ru at 1.88 Å (180° apart) and 4 Sr at 2.67 Å [NRu₂Sr₄ octahedron]"}, "shortest_distances_of_other_pairs_Å": {"Sr–Sr": 3.76, "Ru–Ru": 3.76, "Pd–Pd": 3.76, "Ru–Pd": 3.77}, "lowest_mixture_of_other_formulas": [{"formula": "Sr3RuN3", "space_group": "P6_3/m", "share_of_atoms": 0.467, "formation_energy_eV_per_atom": -0.717, "structure_is_from": "the Materials Project"}, {"formula": "SrPd", "space_group": "Cmcm", "share_of_atoms": 0.4, "formation_energy_eV_per_atom": -0.606, "structure_is_from": "the Materials Project"}, {"formula": "Ru", "share_of_atoms": 0.133}], "energy_above_that_mixture_meV_per_atom": 118}, "notes_on_the_results": {"notes": ["In a separate calculation of its elastic constants at 0 K, a strain lowered the structure's energy, so it came out mechanically unstable. These values are for it undistorted.", "The formation energy is relative to fcc Sr (ferromagnetic in r²SCAN, unlike the real metal; the moments lower that metal by about 8 meV per Sr atom), hcp Ru, fcc Pd (ferromagnetic in r²SCAN, unlike the real metal; the moments lower that metal by about 10 meV per Pd atom) and N₂ molecules.", "No lower state came from starting with parallel or opposed spins. The first, coarse run had moments, which died in the relaxation."]}, "run_times": {"relaxation_and_ground_state": ["The learned potential PET-MAD, first guess at the structure, which DFT may not use (5 atoms): 13 s on 4 vCPUs (Intel Xeon).", "r²SCAN single point, 12 runs: from 6 s (5 atoms, 384 k-points, light settings) to 27 s (10 atoms, 160 k-points, spin-polarised, light settings) on 4 vCPUs (AMD EPYC), summing to 2.3 min.", "r²SCAN relaxation, 3 runs (5 atoms): from 19 s (800 k-points, 4 steps) to 28 s (350 k-points, spin-polarised, 5 steps) on 4 vCPUs (AMD EPYC), summing to 70 s.", "r²SCAN single point with band energies (5 atoms, 432 k-points, bands at 213 k-points): 16 s on 4 vCPUs (AMD EPYC).", "Together these used 16 vCPU-minutes."]}}